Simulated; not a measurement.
{"formula": "Sc2Ga3Al", "space_group": "P6_3/mmc", "property": "Bader charges", "method": {"name": "r²SCAN, with Bader's analysis of the density", "program": "our DFT code", "known_error": "In our tests on over 100 crystals, our DFT code's and VASP's mean charges of an element differed by 0.01 e in the median, and by about 0.3 e at most, in perchlorates, where our DFT code's match a calculation with all the electrons."}, "notes": ["A Bader charge is not an oxidation state: in a salt it's usually smaller, and in an alloy it also counts how the atoms share the space.", "Our own script averages the atoms' charges, and gives any maximum of the density on a bond between two like atoms of a non-metal or metalloid to those atoms.", "Electrons between the atoms, as in an electride, count as an atom's unless the density has a maximum there."], "structure": {"cell": {"a": 5.285, "c": 8.587}, "sites": [["Sc", "4f", "1/3", "2/3", 0.0659], ["Ga", "6h", 0.8274, 0.6548, 0.25], ["Al", "2a", 0, 0, 0]], "relaxed_in": "r²SCAN", "starting_structure": "a calculated one from the Alexandria database"}, "values": {"mean_charges_e": {"Sc": 1.37, "Ga": -1.08, "Al": 0.52}, "mean_basin_volumes_Å3": {"Sc": 12.7, "Ga": 21.4, "Al": 14.4}}, "ground_state": {"method": "r²SCAN", "program": "our DFT code", "energy_above_hull_meV_per_atom": 47, "magnetic_order": "none"}, "notes_on_the_results": {"notes": ["The remaining notes are on the crystal's structure and ground state.", "Another structure of this formula, one from Alexandria in space group Fmmm, lies 30 meV per atom below the crystal."]}, "run_times": {"this_property": ["Our DFT code, r²SCAN single point with Bader charges (12 atoms, 600 k-points): 34 s on 4 vCPUs (Intel Xeon)."]}}